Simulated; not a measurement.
{"formula": "Mn3Br7Cl", "space_group": "P3m1", "property": "magnetic ground state among collinear orders", "method": {"name": "r²SCAN+U+rVV10 (U = 1.7 eV on Mn)", "program": "dft", "known_error": "On oxides and halides with a U in our tests, it told rightly whether a magnet has a net moment or is an antiferromagnet in 158 of 184, missed measured ordered moments by 0.3 μB on average, and gave an order to 10 of 11 that really have none. Its competing phases and elements may have used any of our builds. Put on one zero, their energies agreed within 0.13 meV per atom in nine of ten, but about one magnetic run in fifty ended in another state."}, "notes": ["The moments are spins alone, and a site's is that within a sphere whose radius is about 0.4 of its atom's shortest bond.", "A label such as Br1 counts that element's sites, in the structure's order.", "The polarisation is averaged over about 0.1 eV."], "caution": "Some of these results are doubtful; see the notes after them.", "values": {"magnetic_order": "ferromagnetic", "kind_of_order_is_decided_in_this_method": true, "net_moment_μB_per_formula_unit": 13.0, "magnetisation_T": 0.52, "site_moments_μB": {"Mn": 4.25, "Br1": 0.07, "Br2": -0.1, "Br3": -0.1, "Cl": 0.1}, "spin_polarisation_at_fermi_level_percent": 100, "whole_band_gap_of_the_insulating_spin_eV": 3.52, "list_of_orders": [{"order": "parallel spins", "energy_meV_per_magnetic_atom": 0}, {"order": "spins opposed in none of the Mn–Mn pairs at 3.68 Å, none at 3.74 Å and all at 6.10 Å", "energy_meV_per_magnetic_atom": 13.0}, {"order": "spins opposed in 2/3 of the Mn–Mn pairs at 3.68 Å, none at 3.74 Å and all at 6.10 Å", "energy_meV_per_magnetic_atom": 33}, {"order": "spins opposed in none of the Mn–Mn pairs at 3.68 Å, 2/3 at 3.74 Å and all at 6.10 Å", "energy_meV_per_magnetic_atom": 34}]}, "structure": {"cell": {"a": 7.426, "c": 6.098}, "sites": [["Mn", "3d", 0.168, 0.832, 0], ["Br", "1a", 0, 0, 0.2621], ["Br", "3d", 0.4961, 0.5039, 0.2404], ["Br", "3d", 0.8359, 0.1641, 0.7654], ["Cl", "1b", "1/3", "2/3", 0.7659]], "relaxed_in": "r²SCAN+U+rVV10 (U = 1.7 eV on Mn)", "starting_structure": "a calculated one from the Alexandria database"}, "ground_state": {"method": "r²SCAN+U+rVV10", "program": "dft", "energy_above_hull_meV_per_atom": 71}, "notes_on_the_results": {"notes": ["By their coarse meshes of k-points, the list's energies can be several meV off.", "This is the lowest state found from 14 collinear starts. The list's distances and energies, per Mn, are from rougher runs with fewer k-points, on the structure relaxed from parallel spins. With the two compared states relaxed and with the full k-points, the best other state lies 11.7 meV per Mn higher. The list leaves out further states, from +37 up.", "The electrons with a U may settle in several states, and this is the lowest that a search found in this cell.", "It is a half-metal, with its gap in the minority spin.", "The crystal comes out as a metal with its U, which suits insulators: a U favours moments, and an order of charges or orbitals that would open a gap can be missed."]}}